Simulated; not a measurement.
{"film": "amorphous In–Zn oxide (In:Zn = 1:2)", "defect": "an oxygen vacancy", "method": "Plane-wave PAW DFT in VASP 6.6.1, with the potentials In_d, Ga_d_GW, Zn, O and H, at 450 eV, in a periodic amorphous cell of about 72 metal atoms, made self-consistent at the one k-point (¼, ¼, ¼). Each run begins with a rough one in PBEsol, which in a charged cell gives a BRMIX warning, as it starts from neutral atoms. Every run is a single point at a structure that r²SCAN relaxed in our DFT code, in a cell that a learned potential had quenched. A defect's structure is a minimum from a search about one site. It needn't be the lowest there, nor its charge the stable one. The cell has one defect for about 100 O, and a uniform background cancels any charge. Its O are matched to the perfect film's by the least movement, which also names any vacant site, and a distance from the defect is from the nearest of that site and its H. The O K edge is the absorption of X-rays by one O's 1s electron, in the dipole approximation, as the mean of three polarisations. The cell is made self-consistent, without spin, with a whole 1s electron or half of one taken from that O and from the cell, in the meta-GGA r²SCAN or LAK. With that density held, the empty levels are found at four special k-points. A line's energy is its level, plus the cost in total energy of the whole hole in the same functional, plus one constant for each method, which puts crystalline ZnO's highest peak at 537.6 eV, the median of seven published spectra, which span 1.1 eV. Lines are Gaussians, 1 eV wide at half height, and there are no vibrations or excitations of a second electron. Everything is for 528 to 548 eV. The edge is where the cross-section first reaches 0.25 Mb, the mean energy is weighted by it, and a peak is a maximum that stands out by 3% of the highest. An initial-state shift is the depth of r²SCAN's 1s level with no hole, less the mean in the perfect cell. For that, the levels of the half of the atoms that lie furthest from the defect are aligned with the perfect cell's. The O is the hydroxyl's, or at a vacancy the one within 4 Å whose level the vacancy changes most, up or down. It's compared with the O at the same site of the perfect film. A film's spectrum would be the mean over all its O. The initial-state shifts aren't corrected for the charged defect's periodic images or background. In, Ga and Zn count as bonded to O within 2.65, 2.35 and 2.5 Å, and to H within 2.45, 2.2 and 2.25, and H to O within 1.3.", "film's_making": "The film is modelled by 7 cubic, periodic and stoichiometric cells of 156 atoms, with no surface and no hydrogen of their own. A learned potential cooled each from a melt, at 10 K/ps from 1,900 to 700 K, at no pressure. 1 more of this film's cells was dropped for beginning to crystallise. r²SCAN relaxed the cells to zero pressure, though a cube keeps a shear stress of about 1 GPa, and aged them: it put a vacancy (neutral, and +2) or a proton at each O, or a hydride beside each metal atom, relaxed, undid that and relaxed again, and kept any form that was over 0.04 eV lower with no O–O or metal–metal bond. A wider search can still find lower ones. A sputtered or ALD film isn't made so, and its structure may differ.", "known_errors": "At three sites in r²SCAN with a whole hole, a 3×3×3 mesh in place of the four k-points changed the cross-section by 1% on average, and moved the edge and peaks by at most 0.1 eV, though a faint peak can come or go. No larger cell was tried, and no second code has repeated a spectrum.", "lab_check": "Six measured peaks of crystalline β-Ga₂O₃, In₂O₃ and Mg(OH)₂ were compared with our nearest ones. On the scale that we had fixed beforehand, from the highest peaks of ZnO and MgO, r²SCAN's with a whole hole were 1.0 eV off on average, or 30% of the peaks' spacing, which misses our bar of 15%. That matched different peaks of MgO, so after seeing the spectra we set the scale here on ZnO alone. On it the miss is 0.5 eV (15%) with a whole hole in either functional, which is no fresh test. Half a hole does as well on the oxides, but gives no separate first peak in the hydroxide. The heights weren't checked, and we found no measured spectrum of a film like these or of a defect.", "series": "O K edges: oxygen vacancies in amorphous In–Zn oxide (In:Zn = 1:2)", "cell": {"name": "cell 5, site 81", "atoms_with_no_defect": "In24 Zn48 O84", "side_Å": 12.48, "film's_density_g/cm³": 6.17}, "charge": "+2", "metals_about_the_vacant_site_in_the_perfect_film": "In3Zn", "atoms_within_4_Å_of_the_defect_or_described_below,_by_their_numbers_in_this_cell,_xyz_in_Å": "the vacant site: 0.00 0.00 0.00; In 7: 2.15 -0.13 -0.42; Zn 65: -1.71 1.22 0.70; O 129: 1.61 -0.98 1.54; In 21: -0.46 -1.66 1.75; O 145: 1.29 1.24 -1.81; In 17: -0.70 0.59 -2.38; O 149: -2.37 0.45 -0.95; O 118: -1.55 0.12 2.24; O 136: 1.71 -1.95 -1.28; O 114: -0.76 2.80 0.17; O 79: -0.93 -1.50 -2.45; O 93: 2.46 1.62 0.73; Zn 48: -2.50 -1.53 -1.26; Zn 28: 1.94 0.78 2.45; O 100: -2.32 -2.22 0.52; In 4: 1.32 3.14 -0.64; O 102: 0.19 -3.44 0.93; Zn 30: 0.34 -2.98 -2.16; Zn 58: 0.01 3.24 2.03; O 101: 0.70 1.90 3.32; O 138: -1.05 2.59 -2.75", "about_this_form": ["The film doesn't go back once this defect is undone, so its changes include a lasting rearrangement."], "O": "atom 149", "is": "the most changed O within 4 Å", "neighbours_(and_how_many_O_each_metal_has)": "Zn at 1.93 Å (3 O), Zn at 2.01 Å (4 O), In at 2.18 Å (6 O), In at 2.20 Å (5 O)", "from_the_defect_Å": 2.59, "in_the_perfect_film": "Zn at 1.97 Å (4 O), Zn at 1.98 Å (4 O), In at 2.10 Å (6 O), In at 2.27 Å (6 O)", "moved_from_there_Å": 0.17, "initial-state_shift_in_r²SCAN_eV": 0.29, "of_which_the_change_from_the_perfect_film_eV": 0.58, "absorption_in_the_perfect_film": {"cross-section_in_Mb_at_every_0.5_eV_from_528_eV": {"r²SCAN, whole hole": "0.00 0.00 0.00 0.00 0.01 0.02 0.06 0.12 0.23 0.47 0.79 0.98 0.91 0.74 0.68 0.69 0.74 0.85 0.89 0.85 0.87 0.90 0.80 0.69 0.58 0.49 0.44 0.39 0.36 0.38 0.39 0.36 0.32 0.29 0.27 0.28 0.30 0.32 0.34 0.35 0.37", "r²SCAN, half a hole": "0.00 0.00 0.00 0.01 0.03 0.06 0.10 0.16 0.27 0.49 0.79 0.95 0.87 0.76 0.73 0.73 0.83 0.94 0.96 0.99 1.06 1.07 1.05 0.97 0.82 0.70 0.58 0.49 0.48 0.49 0.48 0.44 0.38 0.34 0.33 0.34 0.36 0.38 0.38 0.40 0.40", "LAK, whole hole": "0.00 0.00 0.00 0.00 0.01 0.03 0.07 0.13 0.24 0.49 0.80 0.97 0.88 0.71 0.67 0.69 0.72 0.82 0.85 0.81 0.84 0.86 0.75 0.65 0.55 0.47 0.43 0.38 0.35 0.37 0.39 0.36 0.32 0.29 0.27 0.27 0.29 0.32 0.33 0.34 0.36"}, "peaks_in_eV_(and_Mb)": {"r²SCAN, whole hole": "533.6 (0.99), 536.9 (0.90), 538.3 (0.90), 542.8 (0.39)", "r²SCAN, half a hole": "533.5 (0.95), 538.3 (1.07)", "LAK, whole hole": "533.5 (0.97), 536.9 (0.86), 538.4 (0.87), 542.9 (0.39)"}, "edge_eV": {"r²SCAN, whole hole": 532.05, "r²SCAN, half a hole": 531.93, "LAK, whole hole": 532.02}, "mean_energy_eV": {"r²SCAN, whole hole": 538.42, "r²SCAN, half a hole": 538.65, "LAK, whole hole": 538.41}}, "absorption_with_the_defect": {"cross-section_in_Mb_at_every_0.5_eV_from_528_eV": {"r²SCAN, whole hole": "0.00 0.00 0.00 0.00 0.00 0.02 0.08 0.19 0.39 0.62 0.75 0.86 0.92 0.79 0.70 0.69 0.68 0.74 0.86 0.86 0.82 0.79 0.74 0.64 0.56 0.50 0.46 0.43 0.40 0.36 0.36 0.38 0.36 0.33 0.32 0.30 0.28 0.31 0.32 0.32 0.35", "r²SCAN, half a hole": "0.00 0.00 0.00 0.00 0.02 0.06 0.14 0.26 0.44 0.58 0.72 0.93 0.96 0.83 0.79 0.76 0.76 0.89 0.95 0.94 0.98 0.98 0.91 0.84 0.78 0.71 0.63 0.55 0.48 0.45 0.48 0.47 0.44 0.41 0.36 0.33 0.35 0.35 0.35 0.38 0.41", "LAK, whole hole": "0.00 0.00 0.00 0.00 0.01 0.03 0.09 0.22 0.43 0.62 0.72 0.83 0.89 0.76 0.69 0.68 0.66 0.72 0.82 0.82 0.78 0.75 0.70 0.61 0.53 0.48 0.45 0.42 0.39 0.36 0.36 0.37 0.36 0.33 0.32 0.30 0.28 0.31 0.32 0.31 0.35"}, "peaks_in_eV_(and_Mb)": {"r²SCAN, whole hole": "533.9 (0.93), 537.2 (0.88)", "r²SCAN, half a hole": "533.8 (0.98), 538.2 (0.99)", "LAK, whole hole": "533.9 (0.90), 537.2 (0.84)"}, "edge_eV": {"r²SCAN, whole hole": 531.68, "r²SCAN, half a hole": 531.45, "LAK, whole hole": 531.59}, "mean_energy_eV": {"r²SCAN, whole hole": 538.36, "r²SCAN, half a hole": 538.54, "LAK, whole hole": 538.34}}, "change_from_the_perfect_film_eV": {"edge": {"r²SCAN, whole hole": -0.37, "r²SCAN, half a hole": -0.47, "LAK, whole hole": -0.43}, "mean energy": {"r²SCAN, whole hole": -0.07, "r²SCAN, half a hole": -0.11, "LAK, whole hole": -0.07}}, "run_times": ["r²SCAN ground state, with core levels and field gradients, in VASP, 2 runs (155 to 156 atoms): 555 to 573 s each on 16 vCPUs (AMD EPYC).", "r²SCAN single point with a core hole, and its absorption at that density, in VASP, 2 runs (155 to 156 atoms): 1,736 to 1,986 s each on 16 vCPUs (AMD EPYC).", "r²SCAN single point with half a core hole, and its absorption at that density, in VASP, 2 runs (155 to 156 atoms): 1,022 to 1,831 s each on 16 vCPUs (AMD EPYC).", "LAK single point with a core hole, and its absorption at that density, in VASP, 2 runs (155 to 156 atoms): 2,024 to 2,389 s each on 16 vCPUs (AMD EPYC).", "LAK ground state, with core levels and field gradients, in VASP, 2 runs (155 to 156 atoms): 672 to 753 s each on 16 vCPUs (AMD EPYC, Intel Xeon)."]}